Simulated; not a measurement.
{"formula": "SrLaCu2", "space_group": "R3m", "property": "magnetic moments under pressure", "method": {"name": "r²SCAN+rVV10, from cells of slightly less and more volume with the shape and atoms relaxed, at 0 K", "program": "dft", "known_error": "In our tests of r²SCAN on three strongly magnetic metals, the net moment's fall with pressure was within 12% of the measured one in two of them, but three times too small in YFe₂, and in 29 crystals whose d ln m/d ln V was 1 or more, another meta-GGA found no magnetic order in half, and typically differed by a factor of two in the rest."}, "notes": ["Its molecules, chains or layers are only weakly bound to one another, so the modulus, and any slope per GPa, is rough."], "caution": "The crystal's structure or ground state is in some doubt; see the notes after the results.", "structure": {"cell": {"a": 4.248, "c": 22.29}, "sites": [["Sr", "3a", 0, 0, 0], ["La", "3a", 0, 0, 0.174], ["Cu", "3a", 0, 0, 0.4267], ["Cu", "3a", 0, 0, 0.7607]], "relaxed_in": "r²SCAN+rVV10", "starting_structure": "a calculated one from the Alexandria database"}, "values": {"log_moment_slope_with_log_volume": -2.09, "hydrostatic_bulk_modulus_GPa": 27.8}, "ground_state": {"method": "r²SCAN+rVV10", "program": "dft", "energy_above_hull_meV_per_atom": 86, "magnetic_order": "antiferromagnetic", "kind_of_order_is_decided_in_this_method": false}, "notes_on_the_results": {"notes": ["With 2% less and more volume (steps of 0.02 in ln V), and the shape and atoms relaxed, in the same magnetic order, the pressure changes by +0.59 and −0.53 GPa, which is a bulk modulus of 27.8 GPa. Each 1% of volume changes a by 0.19% and c by 0.63%.", "The integral of the spin density's size, which is 0.20 μB per atom, changes by +3.45% when squeezed and by −4.92% when stretched, so d ln m/d ln V is −2.09.", "The remaining notes are on the crystal's structure and ground state.", "The magnetic order is undecided, since the lowest states are too close to rank with confidence. Only some starts reach its moments, and DFT often gives such a metal moments that the real one lacks, so this one's may not be real."]}, "run_times": {"this_property": ["r²SCAN+rVV10 relaxation in a fixed cell, 5 runs (8 atoms, 432 k-points, spin-polarised): from 24 s to 90 s (both of those: 3 steps) on 16 vCPUs, summing to 4.5 min."]}}